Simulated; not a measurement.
{"formula": "CsRbAuH3", "space_group": "P6_3/mmc", "property": "refractive index and optical absorption", "method": {"name": "r²SCAN by independent particles, moved to HSE06's gap, without excitons, local fields, phonons or spin–orbit coupling", "program": "dft", "known_error": "In our tests on 54 crystals with direct gaps over 1.2 eV, it missed the refractive index measured below the gap by 3% on average, while Abbe numbers were about a quarter too high, and absorption near the edge was often only half the measured."}, "notes": ["If p, d or f levels of Au form a band edge, spin–orbit coupling mixes them, which can brighten a weak or forbidden transition, though not one that parity forbids, and can shrink the spread between polarisations.", "The onsets share the error of HSE06's gap. In our tests on 150 semiconductors to which it gave 1 to 4 eV, HSE06 missed the measured gap by 0.3 eV on average, and was up to about 1 eV too narrow in ionic ones.", "Coordinates of k are in the reciprocal axes of the conventional cell.", "The remaining notes are on the crystal's structure and ground state.", "The gap in r²SCAN is typically 20 to 30% too narrow, by our tests."], "caution": "Some of these results are doubtful; see the notes after them.", "values": {"refractive_index_at_long_wavelengths": 1.87, "electronic_permittivity": 3.5, "refractive_index_at_589_nm": 1.96, "refractive_index_at_589_nm_by_polarisation": {"across c": 2.0, "along c": 1.87}, "birefringence_at_long_wavelengths": 0.107, "birefringence_at_589_nm": 0.135, "abbe_number": 13, "onset_of_direct_absorption_at_1_per_μm_eV": 3.43, "onset_above_band_gap_eV": 0.45, "onset_of_direct_absorption_at_10_per_μm_eV": 3.51, "direct_absorption_at_589_nm_per_μm": 0, "efficiency_of_an_ideal_solar_cell_0.5_μm_thick_by_direct_absorption_percent": 1.4}, "structure": {"cell": {"a": 6.742, "c": 7.355}, "sites": [["Cs", "2c", "1/3", "2/3", 0.25], ["Rb", "2a", 0, 0, 0], ["Au", "2d", "1/3", "2/3", 0.75], ["H", "6h", 0.814, 0.628, 0.25]], "relaxed_in": "r²SCAN", "starting_structure": "a calculated one from the Alexandria database"}, "ground_state": {"method": "r²SCAN", "program": "dft", "energy_above_hull_meV_per_atom": 42, "magnetic_order": "none"}, "notes_on_the_results": {"notes": ["Every transition is moved up by 0.61 eV, which makes the least direct gap 3.34 eV, as in HSE06. The band gap in HSE06 is 2.98 eV, and without phonons nothing is absorbed between the two.", "The transition across r²SCAN's least direct gap, at a point near k = (0, 0, 0.33), is forbidden or nearly so: its Kane energy 2|p|²/m is under 0.01 eV. The first transition at that point whose mean Kane energy is 1 eV or more lies 0.75 eV higher.", "Some polarisation reaches 1 per μm at 3.43 eV, and at 3.60 eV all of them do, a spread of 0.18 eV. By axis, it is first reached at 3.43 eV across c and 3.60 eV along c.", "Up to 10 eV, the mean ε₂, smoothed by 0.1 eV, has peaks of 2.5 at 4.1 eV, 6.0 at 5.7 eV and 2.5 at 8.5 eV.", "Sunlight (AM1.5G) offers 2.0 mA/cm² above the band gap of 2.98 eV, of which a film 500 nm thick on a mirror, with no reflection at its front, absorbs 0.6 by direct transitions. With only the radiative loss of a perfect absorber with that gap, a film's efficiency would be 1.4%. With so indirect a gap a real film also absorbs with a phonon's help, as silicon does, and could be far more efficient.", "Spin–orbit coupling, which is left out, narrows the least direct gap by 0.07 eV, and may move the onsets by as much."]}, "run_times": {"this_property": ["HSE06 single point with band energies (12 atoms, 48 k-points, bands at 5 k-points): 9 s on 16 vCPUs (AMD EPYC).", "r²SCAN single point with independent-particle optics (12 atoms, 100 k-points, 94 bands, k·p interpolation between the k-points): 47 s on 4 vCPUs (Intel Xeon).", "r²SCAN single point with independent-particle optics (12 atoms, 100 k-points, 1 k-point for the optics, 25 empty bands): 15 s on 4 vCPUs (Intel Xeon).", "Together these used 6.5 vCPU-minutes."]}}